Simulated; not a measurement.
{"formula": "Ag(NH3)Br", "space_group": "P2_1/m", "property": "band gap under pressure", "method": {"name": "r²SCAN+rVV10, from cells of slightly less and more volume with the shape and atoms relaxed, at 0 K", "program": "dft", "known_error": "In our tests of r²SCAN on nine mostly stiff crystals without moments, the gap's dE/d ln V was on average 1.0 eV from the measured one and its dE/dP 7 meV per GPa, though a soft crystal's error per GPa can be many times that."}, "notes": ["Its molecules, chains or layers are only weakly bound to one another, so the modulus, and any slope per GPa, is rough.", "The remaining notes are on the crystal's structure and ground state.", "r²SCAN+rVV10 puts Cu's and Ag's filled d levels too high, so such a compound's gap is typically 0.6 to 1.1 eV too narrow, and can close."], "caution": "Some of these results are doubtful; see the notes after them.", "structure": {"cell": {"a": 4.172, "b": 5.734, "c": 6.741, "beta": 96.37}, "sites": [["Ag", "2e", 0.1591, 0.25, 0.0269], ["N", "2e", 0.9575, 0.25, 0.3127], ["H", "2e", 0.1343, 0.25, 0.4298], ["H", "4f", 0.1835, 0.607, 0.674], ["Br", "2e", 0.5394, 0.25, 0.7561]], "relaxed_in": "r²SCAN+rVV10", "starting_structure": "a measured one from the Crystallography Open Database"}, "values": {"gap_slope_with_pressure_meV_per_GPa": -0.3, "gap_slope_with_log_volume_eV": 0.01, "least_direct_gap_slope_with_log_volume_eV": -1.18, "hydrostatic_bulk_modulus_GPa": 19.6}, "ground_state": {"method": "r²SCAN+rVV10", "program": "dft", "energy_above_hull_meV_per_atom": 64, "band_gap_eV": 2.67, "magnetic_order": "none"}, "notes_on_the_results": {"notes": ["With 2% less and more volume (steps of 0.02 in ln V), and the shape and atoms relaxed, the pressure changes by +0.42 and −0.36 GPa, which is a bulk modulus of 19.6 GPa. Each 1% of volume changes a by 0.26%, b by 0.44% and c by 0.30%, and the angles too.", "The r²SCAN+rVV10 gap changes by −2 meV when squeezed and by −2 meV when stretched, so dE/d ln V is 0.01 eV and dE/dP is −0.3 meV per GPa. The two sides differ, so that slope is rough.", "The least direct gap changes by +22 meV when squeezed and by −25 meV when stretched, so its dE/d ln V is −1.18 eV and its dE/dP is 60.5 meV per GPa.", "A slope of under 1 eV in the volume is within the method's error, so even its sign is unsure."]}, "run_times": {"this_property": ["r²SCAN+rVV10 relaxation in a fixed cell, 7 runs (12 atoms, 270 k-points): from 7 s (2 steps) to 15 s (5 steps) on 16 vCPUs (AMD EPYC), summing to 82 s.", "r²SCAN+rVV10 single point with band energies, 3 runs (12 atoms, 60 k-points, bands at 56 k-points): 10 to 11 s each on 4 vCPUs (AMD EPYC), summing to 32 s.", "Together these used 24 vCPU-minutes."]}}